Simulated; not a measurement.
{"step": "H2O* → OH* + H*", "covered_by": "O*, 10 in the cell, or 9.1 a nm²", "face": "Ir(211)", "about": "Part of a network of reactions for the thermal atomic layer deposition of Ir on itself. The slab was cut from the crystal at rev-vdW-DF2's lattice (a = 3.859 Å), and is 8.5 Å thick, with its lowest 50% of atoms held. It has (111) terraces three atoms wide, between (100) steps. In rev-vdW-DF2's tests of this slab with Cl, CO and an adatom, a finer k-mesh than the energies' moved an energy of adsorption by up to 0.008 eV (0.4%), a wider cell (where the site was the same) by 0.009 eV (0.5%), and more held layers by 0.02 eV (1.2%), where the percentages are of those energies' mean size.", "method": "Plane-wave PAW DFT in our DFT code. rev-vdW-DF2 made the structures and vibrations, from starts that learned potentials proposed, and r²SCAN+rVV10, optB88-vdW and RPBE are single points on those structures. optB88-vdW is close kin to rev-vdW-DF2, so their agreement shows little. RPBE has no dispersion, so it binds large fragments too weakly, to the slab and to each other. A star marks what is adsorbed. Energies are electronic, with no zero-point energy unless they say so. PET-MAD ran with D3 dispersion. The slab is Ir72, with its lowest 36 atoms held, in a cell of 1.09 nm² by 25 Å, with a dipole correction. Its k-mesh is 2×2 shifted for structures and 3×3 shifted for energies, which are extrapolated from a Gaussian smearing of 0.2 eV. Each energy had a search for lower electronic states. rev-vdW-DF2's also tested for a magnet, and the other methods have spin only where it found one. In a bond or a structure the slab's atoms are marked (s) and the layer's (l), and z is from the slab's highest atom under the layer alone. Atoms count as bonded within 1.22 times the sum of their covalent radii plus 0.1 Å, and hollows of different stacking aren't told apart. Wavenumbers are with the slab held still, so by the reduced mass the stretch of a bond to one of its atoms is too low, by up to about half where that atom is much the lighter. The layer is held still too, so the stretch of a heavy atom's bond to one of its light atoms can be several times too low. The layer's copies are spectators, and whatever the equation names is added to them. Every structure has that same count, which stay whole on the slab but are arranged anew, and its energy is taken against the layer alone, as its own search arranged it, which needn't be the lowest way. What is added can squeeze the spectators into the rest of a small cell, which can cost more than on a wide face at this coverage. Only a metal atom that is added, bare or in a complex, may bond to spectators, and not if one of its ligands is their like. Any other bond to one counts as another species, and so as another step. Whether such a layer would form, or last at a process's temperature, isn't tested here. Each reactant and product is at its lowest found, in a cell of its own with the whole layer.", "the_layer_alone_in_rev-vdW-DF2": {"copies_by_their_bonds": {"O to 2 Ir": 6, "O to 3 Ir": 4}}, "search": "The learned potential PET-MAD began 18 scans and 40 guesses with the bonds half made, tried tops in 64 further arrangements of the spectators, and refined the lowest. DFT tried 3 of its lowest paths, and a lower one may exist. Moves between sites, of the spectators too, are taken to be faster than the step.", "known_errors": ["Against 15 barriers of small molecules on Ru, Rh, Ir and NiAl, derived from measurements (three are those of functionals that match molecular beams, one of them RPBE), the mean absolute error was 0.41 eV (46% of the mean size) in rev-vdW-DF2, 0.50 (55%) in r²SCAN+rVV10, 0.35 (39%) in optB88-vdW and 0.16 (18%) in RPBE. On average rev-vdW-DF2 put the 7 from the gas 0.56 eV (77%) too low, the 5 splittings on the surface 0.29 eV (31%) too low and the 3 recombinations 0.28 eV (22%) too high. In rev-vdW-DF2, 29 differences between them of over 0.2 eV (0.87 on average) were 58% off, and 86% had the right sign. So rev-vdW-DF2 missed our pass mark (0.2 eV and 25%, with differences under 50% off and 85% right in sign). RPBE met it. Trends between faces are barely tested. No measured case had a halogen, a precursor or a large ligand, or was on Mo or a silicide.", "That check is of clean faces. Among spectators only two values were checked, water's binding among O on Ru and CO's barrier to burning among O on Rh (with 0.44 of a layer, against the measured 0.5), and the mean absolute error was 0.18 eV (20% of the mean size) in rev-vdW-DF2, 0.33 (37%) in r²SCAN+rVV10, 0.18 (21%) in optB88-vdW and 0.27 (30%) in RPBE. These are too few for a pass.", "A lower arrangement may exist. A fragment that is no step's reactant has seldom had such a start.", "Of 161 random states and tops on covered faces, a search twice as long from another seed found one lower by over 0.1 eV for 29 (18%), by 1.12 eV at most, and only a higher one for 25. It found one for 1 of the 2 that had none.", "In 14 random cases with no spin in the narrower cells, VASP's r²SCAN+rVV10 gave the saddles' heights over their two ends within 0.008 eV of this program's on average (1.0% of their mean size), and 0.04 eV at worst."], "outcome": "The top is a saddle that was converged on DFT's forces, with a negative curvature along its mode. DFT relaxations from its two sides gave the structures before and after it. Those could stop at 0.05 eV/Å, so either may be a shelf and no true minimum.", "top_above_the_reactants_eV": {"covered": {"rev-vdW-DF2": 1.35, "r²SCAN+rVV10": 1.46, "optB88-vdW": 1.4, "RPBE": 1.44, "range": "0.11 eV, 8% of their mean size (0.11 eV without RPBE)"}, "clean": {"rev-vdW-DF2": 0.62, "r²SCAN+rVV10": 0.68, "optB88-vdW": 0.63, "RPBE": 0.64}}, "top_above_the_free_molecule_eV": {"covered": {"r²SCAN+rVV10": 0.12, "optB88-vdW": 0.38, "RPBE": 1.14, "signs": "agree"}, "clean": {"rev-vdW-DF2": -0.11, "r²SCAN+rVV10": -0.21, "optB88-vdW": -0.07, "RPBE": 0.36}}, "top_above_the_products_eV": {"covered": {"rev-vdW-DF2": 0.6, "r²SCAN+rVV10": 0.81, "optB88-vdW": 0.62, "RPBE": 0.67, "range": "0.21 eV, 31% of their mean size (0.21 eV without RPBE)"}, "clean": {"rev-vdW-DF2": 1.34, "r²SCAN+rVV10": 1.53, "optB88-vdW": 1.35, "RPBE": 1.3}}, "reaction_energy_eV": {"covered": {"rev-vdW-DF2": 0.75, "r²SCAN+rVV10": 0.65, "optB88-vdW": 0.78, "RPBE": 0.77, "range": "0.13 eV, 18% of their mean size (0.13 eV without RPBE)", "signs": "agree"}, "clean": {"rev-vdW-DF2": -0.73, "r²SCAN+rVV10": -0.84, "optB88-vdW": -0.72, "RPBE": -0.65}}, "rise_of_the_top_from_the_clean_face_eV": {"r²SCAN+rVV10": 0.33, "RPBE": 0.78, "signs": "agree"}, "rates": {"about": "By transition-state theory, at kT/h over the highest in free energy of the top and the two sides, with no tunnelling, diffusion or count of equivalent paths. Where two fragments meet, a constant is per site, and is to be multiplied by both coverages. The adsorbate's atoms vibrate harmonically on a rigid slab, with imaginary modes and those under 50 cm⁻¹ raised to that, which understates the entropy of what is loosely bound. They leave out the layer's own vibrations and the entropy of its arrangements.", "°C": [200, 300, 400], "forward": {"rev-vdW-DF2_zero_point_change_to_the_top_eV": -0.16, "rev-vdW-DF2_prefactor_over_the_top_at_300_°C_per_s": "3.6e+12", "log10_rate_constant_per_s": {"rev-vdW-DF2": [-0.2, 2.1, 3.7], "r²SCAN+rVV10": [-1.4, 1.1, 2.8], "optB88-vdW": [-0.7, 1.6, 3.3], "RPBE": [-1.1, 1.3, 3.0], "range": [1.2, 1.0, 0.9], "range_without_RPBE": [1.2, 1.0, 0.9]}}, "backward": {"rev-vdW-DF2_zero_point_change_to_the_top_eV": -0.09, "rev-vdW-DF2_prefactor_over_the_top_at_300_°C_per_s": "1.0e+13", "log10_rate_constant_per_s": {"rev-vdW-DF2": [7.4, 8.5, 9.2], "r²SCAN+rVV10": [5.3, 6.7, 7.7], "optB88-vdW": [7.3, 8.4, 9.1], "RPBE": [6.7, 7.9, 8.7], "range": [2.1, 1.8, 1.5], "range_without_RPBE": [2.1, 1.8, 1.5]}}, "from_the_gas": {"about": "Of an ideal gas that is trapped at every collision, and then either leaves or takes this step, on 15 sites a nm². It assumes a free way to where the path begins, which may be a ready hole in the layer, so the real chance may be orders of magnitude lower.", "collisions_per_site_and_s_at_10_Pa": [19000.0, 17000.0, 16000.0], "log10_chance_per_collision_if_the_way_in_is_free": {"rev-vdW-DF2": [-6.5, -5.9, -5.5], "r²SCAN+rVV10": [-4.0, -3.8, -3.7], "optB88-vdW": [-6.8, -6.2, -5.7], "RPBE": [-14.8, -12.8, -11.4], "range": [10.8, 9.0, 7.7], "range_without_RPBE": [2.8, 2.4, 2.0]}}}, "in_rev-vdW-DF2": {"apart": {"H2O*": "O to 1 Ir", "H*": "H to 2 Ir", "OH*": "O to 2 Ir"}, "along_the_path": {"before": {"eV_against_the_top_on_the_structures_mesh": -1.21, "parting_O1–H2_Å": 0.98, "bonded": "O to 1 Ir"}, "top": {"eV_against_the_top_on_the_structures_mesh": 0.0, "parting_O1–H2_Å": 1.6, "bonded": "O to 1 Ir; H to 1 Ir"}, "after": {"eV_against_the_top_on_the_structures_mesh": -0.12, "parting_O1–H2_Å": 2.46, "bonded": "O to 1 Ir; H to 1 Ir"}}, "at_the_top": {"bonds_to_the_slab_Å": {"O1–Ir(s)": [2.04], "H2–Ir(s)": [1.68]}, "own_bonds_Å": {"O1–H3": 0.99}, "bader_charge_e": -0.16, "bader_charges_e": {"O1": -0.92, "H2": 0.19, "H3": 0.57}, "work_function_eV": {"the_layer_alone": 6.91, "with_it": 6.86}, "wavenumbers_cm-1": "501i 181 323 490 555 770 913 1386 3425", "to_the_nearest_spectators_Å": ["H3–O(l) 2.12", "H2–O(l) 2.49", "O1–O(l) 3.19"], "structure_Å": "O1 0.00 0.00 1.08; H2 1.19 -0.95 0.58; H3 -0.78 -0.60 1.18; Ir(s) 0.20 0.66 -0.84; Ir(s) 2.25 -1.05 -0.72; O(l) -2.11 -2.24 1.25; O(l) 3.57 -1.66 0.70; O(l) 1.78 2.63 1.34"}}, "run_times": ["a search for a fragment's layers with the learned potential PET-MAD (94 atoms): 4,144 s on 16 vCPUs (AMD EPYC).", "anneals by molecular dynamics, and relaxations with a learned potential, and not DFT (82 atoms): 104 s on one shared H100.", "relaxations with a learned potential, and not DFT (82 atoms): 1 s on one shared H100.", "rev-vdW-DF2 relaxation of a slab in our DFT code, 5 runs (82 atoms): 65 to 147 s each on 16 vCPUs (AMD EPYC, Intel Xeon).", "rev-vdW-DF2 single point on a slab in our DFT code, with a search for lower electronic states, 3 runs (82 to 85 atoms): 83 to 968 s each on 16 vCPUs (AMD EPYC, Intel Xeon).", "a search for a fragment's poses with the learned potential PET-MAD (75 atoms): 208 s on 16 vCPUs (AMD EPYC).", "a search for a step's saddles with the learned potential PET-MAD, 2 runs (75 to 85 atoms): 414 to 2,150 s each on 16 vCPUs (AMD EPYC).", "a search for a fragment's poses among spectators with the learned potential PET-MAD (85 atoms): 390 s on 16 vCPUs (Intel Xeon).", "rev-vdW-DF2 search for a saddle and its ends in our DFT code, with the learned potential PET-MAD choosing the steps (85 atoms): 2,823 s on 16 vCPUs (Intel Xeon).", "r²SCAN+rVV10 single point on a slab in our DFT code, with a search for lower electronic states, 2 runs (82 to 85 atoms): 148 to 539 s each on 16 vCPUs (AMD EPYC, Intel Xeon).", "optB88-vdW single point on a slab in our DFT code, with a search for lower electronic states, 2 runs (82 to 85 atoms): 52 to 77 s each on 16 vCPUs (AMD EPYC).", "RPBE single point on a slab in our DFT code, with a search for lower electronic states, 2 runs (82 to 85 atoms): 37 to 38 s each on 16 vCPUs (AMD EPYC).", "rev-vdW-DF2 force constants of an adsorbate by finite differences in our DFT code (85 atoms): 340 s on 16 vCPUs (AMD EPYC)."]}